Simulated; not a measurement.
{"formula": "In3CrS6", "space_group": "R3", "property": "magnetic ordering temperature, exchange couplings and magnons", "method": {"name": "r²SCAN fit to collinear orders' energies, with a classical Monte Carlo", "program": "The DFT code and UppASD 6.0.2", "known_error": "On insulators in our tests, it came within a quarter of the measured ordering temperature for 8 of 17, and was mostly too high."}, "notes": ["These values belong to the calculated collinear order, which may well not be the real one, and another order would have others.", "The couplings are from the energies of collinear orders, with the relaxed crystal held. 10 runs were made, in cells of up to 40 atoms. The k-meshes have 12 to 32 points.", "The Curie–Weiss temperature is much rougher than an ordering temperature, and can have the wrong sign where couplings compete.", "A coupling's neighbours are the number of such pairs that an atom of its first site has, on average.", "With the same couplings, quantum spins S would have mean-field and Curie–Weiss temperatures (S + 1)/S times as large as these classical ones.", "For Cr, Mn, Fe and Ni, r²SCAN's couplings are about 1.2 to 2.2 times too strong (judging by Alaei et al., arXiv:2504.15764). Classical spins order too low, which partly hides that in the temperature.", "The remaining notes are on the crystal's structure and ground state.", "r²SCAN can choose the wrong magnetic order, or give one to a crystal that really has none."], "caution": "Some of these results are doubtful; see the notes after them.", "structure": {"cell": {"a": 6.464, "c": 17.321}, "sites": [["In", "3a", 0, 0, 0], ["In", "3a", 0, 0, 0.2067], ["In", "3a", 0, 0, 0.4897], ["Cr", "3a", 0, 0, 0.6961], ["S", "9b", 0.0362, 0.3405, 0.7677], ["S", "9b", 0.0456, 0.6694, 0.2717]], "relaxed_in": "r²SCAN", "starting_structure": "a calculated one from the Alexandria database"}, "values": {"neel_temperature_K": null, "mean_field_temperature_K": 16, "curie_weiss_temperature_K": -4.8, "model_keeps_the_order": null, "magnon_bandwidth_meV": null, "mean_spins_with_what_they_induce_μB": {"Cr": 3.0}, "chief_couplings": [{"pair": "Cr–Cr", "distance_Å": 6.46, "neighbours": 6, "spins": "67% opposed", "J_meV": -1.1}, {"pair": "Cr–Cr", "distance_Å": 6.87, "neighbours": 6, "spins": "33% opposed", "J_meV": 0.9}]}, "ground_state": {"method": "r²SCAN", "program": "dft", "energy_above_hull_meV_per_atom": 40, "magnetic_order": "antiferromagnetic"}, "notes_on_the_results": {"notes": ["They are fitted to E = −Σ J e·e over pairs of unit vectors, so a positive J favours parallel spins. There are 2 couplings, out to 6.9 Å, which take in those of longer bonds. The fit misses the energies by 0.28 meV per spin, where those energies span 8.1 meV per spin. So large a misfit could hide weak couplings that matter, so the results are rough.", "All of one atom's couplings add up to: Cr +4.00 meV. In such a sum each counts as positive where it favours this order. In the model, parallel spins lie 2.6 meV per spin above this order, with the structure held.", "Cooled in UppASD, the model ends in a spiral or canted state, 0.02 meV per spin below this order. That gain is 0.9% of the cooled state's energy. In that state the Cr–Cr pairs at 6.46 Å that are parallel in this order have a mean cosine of −0.35, and the Cr–Cr pairs at 6.46 Å that are opposed in this order have a mean cosine of −0.40. The gain is under twice what the fit misses its own energies by, so it doesn't show which state is really lower.", "In a classical Monte Carlo (UppASD) the cooled state orders at 4.8 K, against 16 K in mean field. Since that state isn't the collinear order that was calculated, only the mean-field figure, which is nearly the same for both, is given as a value. In one direction the order has next to no stiffness, so the Monte Carlo's figure depends much on the shape of the sample that was simulated, and isn't given as a value.", "The remaining notes are on the crystal's structure and ground state.", "Without a U, the gap in r²SCAN of a compound with moments on an open d shell can be several times too narrow."]}, "run_times": {"this_property": ["r²SCAN single point, 8 runs (spin-polarised): from 11 s (20 atoms, 24 k-points) to 22 s (40 atoms, 12 k-points) on 16 vCPUs (AMD EPYC), summing to 2.0 min.", "r²SCAN single point, 2 runs (20 atoms, 32 k-points, spin-polarised): 23 to 24 s each on 4 vCPUs (AMD EPYC).", "UppASD, classical Heisenberg Monte Carlo temperature scan with the model's ground state (2 spins and 12 couplings per cell, supercells of some thousands of spins): 21 s on 16 vCPUs (Intel Xeon).", "Together these used 41 vCPU-minutes."]}}